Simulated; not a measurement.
{"formula": "Na2BeB2O5", "space_group": "C2/c", "property": "point defect", "of": {"defect": "B on Be's site"}, "method": {"name": "r²SCAN supercell at one k-point, searched from several starting structures in PBEsol, corrected for its size, and set against HSE06's band edges", "program": "VASP 6.6.1, with our DFT code for the band edges and the permittivity, and pydefect 0.10.1 for the correction"}, "notes": ["Charges from +1 to −1 were calculated, in a supercell of 80 atoms whose images lie 9.7 Å apart. There, at one mean-value k-point, away from Γ, VASP relaxed twelve defect structures with PBEsol, and then, with r²SCAN, the best at each charge that the defect held. A relaxation stops, often at its first step in the second functional, once it is predicted to gain under 4 meV more in the first or 8 meV in the second, and that gain is counted. One that runs out of steps may have up to 50 meV left. The size correction (after Kumagai and Oba) uses a static permittivity of 4.6 to 6.1 by axis.", "The remaining notes are on the crystal's structure and ground state.", "The gap in r²SCAN is typically 20 to 30% too narrow, by our tests."], "caution": "Some of these results are doubtful; see the notes after them.", "values": {"host_band_gap_eV": 6.76, "stable_charges": [1, 0, -1], "transition_levels": [{"charges": "+1/0", "above_valence_band_eV": 5.18, "below_conduction_band_eV": 1.58, "kind": "electron localised at the defect"}, {"charges": "0/-1", "above_valence_band_eV": null, "below_conduction_band_eV": null}], "formation_energy_with_fermi_level_at_valence_band_top_eV": {"+1": -3.76, "0": 1.42, "-1": 8.16}, "formation_energy_with_fermi_level_in_mid_gap_eV": -0.38, "growth_for_these_energies": {"favours_the_defect": "most", "chemical_potentials_from_elements_at_0_K_eV": {"B": -0.15, "Be": -1.72}, "in_equilibrium_with": ["solid NaBO₂ from the Materials Project", "solid B₆O from the Materials Project", "solid Na₂B₄O₇ from the Materials Project"]}, "opposite_growth": {"chemical_potentials_from_elements_at_0_K_eV": {"B": -5.53, "Be": -4.86}, "in_equilibrium_with": ["O₂ gas at 1000 K and 1 bar", "solid BeO from the Materials Project", "solid Na₄B₂O₅ from the Materials Project"], "adds_to_formation_energy_eV": 2.25}, "unpaired_electrons": {"+1": 0, "0": 1, "-1": 0}, "capture_of_a_carrier": {"charge_before": 0, "captures": "hole", "zero_phonon_line_eV": 5.18, "relaxation_energy_eV": 2.43, "mean_phonon_energy_meV": 98, "huang_rhys_factor": 24.7, "classical_barrier_to_nonradiative_capture_eV": 0.78, "emission_peak_if_radiative_eV": 2.75, "emission_width_at_300_K_eV": 1.18}}, "structure": {"cell": {"a": 5.782, "b": 8.143, "c": 8.868, "beta": 100.28}, "sites": [["Na", "8f", 0.0148, 0.1948, 0.0749], ["Be", "4e", 0, 0.7904, 0.25], ["B", "8f", 0.1652, 0.4928, 0.6768], ["O", "4e", 0, 0.4267, 0.25], ["O", "8f", 0.1559, 0.3277, 0.6588], ["O", "8f", 0.1697, 0.0888, 0.8722]], "relaxed_in": "r²SCAN", "starting_structure": "a measured one from the Crystallography Open Database"}, "ground_state": {"method": "r²SCAN", "program": "our DFT code", "energy_above_hull_meV_per_atom": 0, "magnetic_order": "none"}, "notes_on_the_results": {"notes": ["Aligned by the mean electrostatic potential, HSE06's valence-band top lies 0.84 eV below r²SCAN's, and its conduction-band bottom 0.29 eV above r²SCAN's, whose gap is 5.63 eV with the supercell's settings. Unless it is said below, a deep level stays put while those edges move, so its depth changes by that edge's shift.", "At the level (+1/0) the electron is localised on a single B (one with 3 O neighbours). Its energy is taken from the orbital that it fills, in the distorted cell with that orbital empty, since r²SCAN would spread it out, and moves with the conduction-band bottom from r²SCAN to HSE06. The level (0/−1) isn't settled, since if the localised electron comes out too deep, it comes out too near the conduction band. The crossing (+1/−1) doesn't depend on that, and lies 5.96 eV above the valence-band top.", "At a charge of +1, it has 4 O at 1.49 Å, where Be had 4 O at 1.64 Å. At a charge of −1, it has 3 O at 1.47 to 1.57 Å and 1 B at 1.68 Å, where Be had 4 O at 1.64 Å (of which 1 O is now 3.38 Å away), and lies 0.9 Å off the site, and one O atom has moved 0.9 Å away from the defect's site. At a charge of 0 the defect has the localised electron. 46% of its orbital is on one B, with 39% in all on three O nearby. The B's 3 bonds to O, of 1.35 to 1.41 Å, lengthen by between 0.07 and 0.11 Å. The B moves 0.40 Å out of the plane of those three.", "At a charge of 0 the defect can capture a hole from the valence-band top, which frees 5.18 eV. The atoms then move, by 2.4 amu^½ Å in mass-weighted distance, and give 2.43 eV to phonons, so the emission peaks at 2.75 eV. Of that relaxation, 0.47 eV is the correction for the cell's size, mostly for the ions' polarisation beyond it. The motion and its forces are only those within the cell. By the forces that set off that motion, the phonons' mean energy is 98 meV, and so the Huang–Rhys factor is 25. That makes the band 1.15 eV wide at half its height in the cold, and 1.18 eV at 300 K. The two states' parabolas cross 0.78 eV up, which is the classical barrier to capture without light. Any error in HSE06's gap passes into these energies. Stiff modes rule the phonons' mean energy, so the Huang–Rhys factor is a lower bound. The hole is taken from its band's edge, though by this method it first traps itself in this crystal, by 1.08 eV, which would lower the zero-phonon line by as much. In our tests in GaN, this method's emission peaks were 0.15 to 0.9 eV too low.", "By this method an electron also traps itself in the perfect crystal, by 0.39 eV, so no more than the rest of its depth binds it to the defect.", "These numbers aren't settled, and are only for information. Counted from the valence-band top, the runs put the level (0/−1) at 6.75 eV.", "O₂ is taken as no richer than at 1000 K and 1 bar, and all else is at 0 K. With the Fermi level less than 3.76 eV above the valence-band top its energy is below zero, so it would form until it had pushed the Fermi level back.", "The charge 0 may not be stable, since its electron moves with a band edge that may lie far beyond HSE06's. Only the nearest neighbours are listed, so longer bonds may be left out. HSE06 often makes so wide a gap too narrow, by a few tenths of an eV or, in the widest, by over 2 eV, so levels may lie further from one edge or both than is given, and one just inside the true gap may be missed. The edges' error also passes into the formation energies of charged states, and of those with a shallow or localised carrier."], "on_the_method": {"known_error": "This sort of defect wasn't checked systematically, but donors' levels deeper than 0.1 eV were 0.4 eV from measured ones on average, and anion vacancies' 0.6 eV; formation energies were 0.5 eV off for Schottky and Frenkel pairs, nearly all in halides, and a like calculation of neutral oxygen vacancies was 0.8 eV off."}}, "run_times": {"this_property": ["Our DFT code, r²SCAN single point (20 atoms, 42 k-points): 16 s on 4 vCPUs (Intel Xeon).", "Our DFT code, HSE06 single point with band energies (20 atoms, 30 k-points, bands at 2 k-points): 78 s on 16 vCPUs (Intel Xeon).", "Our DFT code, r²SCAN single point with band energies (20 atoms, 108 k-points, bands at 4 k-points): 22 s on 4 vCPUs (Intel Xeon).", "Our DFT code, r²SCAN DFPT Γ-point phonons, permittivity and Born charges with their ground state (20 atoms, 42 k-points, further k-points of its own for the field's response): 41 s on 16 vCPUs (Intel Xeon).", "pydefect, finite-size charge corrections, 17 runs: 1 to 2 s each on 4 vCPUs (AMD EPYC), summing to 33 s.", "Its runs, timed or not, include those on the perfect crystal, and any on an element, but not those behind its hull of competing phases."]}}